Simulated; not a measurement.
{"formula": "Sr2CePaO6", "space_group": "P2_1/c", "property": "relaxed structure and formation energy", "method": {"name": "r²SCAN", "program": "dft", "known_error": "On compounds of Pa to Cm in our tests, with or without rVV10, it missed over 50 measured formation enthalpies by 0.07 to 0.08 eV per atom and 147 volumes by 2.2% on average. Its competing phases and elements may have used any of our builds. Put on one zero, their energies agreed within 0.13 meV per atom in nine of ten, but about one magnetic run in fifty ended in another state."}, "notes": ["A learned potential took the relaxation's first steps, and DFT finished it. No distortion of lower symmetry was looked for, except any that an order of spins or orbitals brings, so the crystal may be unstable against one.", "The values with spin–orbit coupling rest on a further run, with no atom moved and the spins started along c. All the others leave it out. With Pa to Cm we haven't tested the coupling's effect on the formation energy against measurement, and it can differ much between functionals and between programs.", "The hull is built from a list of measured and predicted phases of these elements, in the same method. Most of those were relaxed by a learned potential and then loosely by DFT, which in a few left the potential's cell as it was.", "In our tests the cohesive energies of Th to Cm missed by up to 1 eV per atom.", "A label such as O1 counts that element's sites, in the structure's order.", "The formation energy is relative to fcc Sr (ferromagnetic in r²SCAN, unlike the real metal; the moments lower that metal by about 8 meV per Sr atom), fcc Ce, tetragonal Pa and O₂ molecules.", "Our list of phases has no other structure of this formula, so none was compared.", "Few compounds of Pa have been made, so a missing competing phase is likelier than usual.", "r²SCAN leaves the 4f electron of trivalent Ce at the Fermi level, which can make an insulator a metal. A partly filled 4f shell has several states in r²SCAN, and a calculation can end in one that is up to 0.1 eV per atom above the lowest.", "Protactinium has no stable isotope, so this crystal is radioactive.", "Beside the open 4f shell of trivalent Ce, Eu or Yb, the gap in r²SCAN usually opens at the 4f levels, and was 4 to 8 times too narrow in our tests on five oxides.", "r²SCAN can choose the wrong magnetic order, or give one to a crystal that really has none.", "The moment on Ce is the spin alone, without the orbital moment, which opposes the spin and is usually larger."], "caution": "Some of these results are doubtful; see the notes after them.", "values": {"formation_energy_eV_per_atom": -3.579, "energy_above_hull_meV_per_atom": 0, "cohesive_energy_eV_per_atom": 6.68, "band_gap_eV": 0.33, "gap_is_direct": true, "least_direct_gap_eV": 0.33, "density_g_per_cm3": 6.52, "volume_Å3_per_atom": 16.36, "magnetic_order": "ferromagnetic", "kind_of_order_is_decided_in_this_method": false, "net_moment_μB_per_formula_unit": 1.0, "formation_energy_with_spin_orbit_eV_per_atom": -3.59, "band_gap_with_spin_orbit_eV": 0.27, "dimensions_of_bonding": 3, "is_polar": false, "nearest_neighbours_Å": {"Pa–O": 2.17, "Ce–O": 2.37, "Sr–O": 2.5}, "neighbours": {"Sr": "8 O at 2.50 to 3.20 Å [1 more O at 3.69 Å]", "Ce": "6 O (2 at 2.37, 2 at 2.38 and 2 at 2.40 Å) [CeO₆ octahedron, angles 86 to 94°]", "Pa": "6 O (2 at 2.17 and 4 at 2.20 Å) [PaO₆ octahedron]", "O1": "1 Pa at 2.17 Å, 1 Ce at 2.37 Å and 3 Sr (1 at 2.51, 1 at 2.90 and 1 at 3.08 Å)", "O2": "1 Pa at 2.20 Å, 1 Ce at 2.38 Å and 3 Sr (1 at 2.51, 1 at 2.82 and 1 at 3.20 Å)", "O3": "1 Pa at 2.20 Å, 1 Ce at 2.40 Å and 2 Sr at 2.50 and 2.61 Å"}, "shortest_distances_of_other_pairs_Å": {"Sr–Ce": 3.54, "Sr–Pa": 3.57}, "lowest_mixture_of_other_formulas": [{"formula": "CePaO4", "space_group": "R-3m", "share_of_atoms": 0.6, "formation_energy_eV_per_atom": -3.968, "structure_is_from": "Alexandria"}, {"formula": "SrO", "space_group": "Fm-3m", "share_of_atoms": 0.4, "formation_energy_eV_per_atom": -2.976, "structure_is_from": "the Materials Project"}], "energy_above_that_mixture_meV_per_atom": -8}, "structure": {"cell": {"a": 6.049, "b": 6.233, "c": 10.566, "beta": 124.81}, "sites": [["Sr", "4e", 0.2334, 0.048, 0.7474], ["Ce", "2a", 0, 0, 0], ["Pa", "2d", 0.5, 0, 0.5], ["O", "4e", 0.1526, 0.1881, 0.4436], ["O", "4e", 0.2456, 0.7126, 0.4326], ["O", "4e", 0.3772, 0.0529, 0.2625]], "relaxed_in": "r²SCAN", "before_relaxation": {"source": "a calculated one from the Alexandria database", "space_group": "P2_1/c", "cell": {"a": 6.081, "b": 6.251, "c": 10.628, "beta": 124.87}, "sites": [["Sr", "4e", 0.2352, 0.0459, 0.7482], ["Ce", "2a", 0, 0, 0], ["Pa", "2d", 0.5, 0, 0.5], ["O", "4e", 0.1518, 0.1919, 0.4438], ["O", "4e", 0.2453, 0.7103, 0.4361], ["O", "4e", 0.3707, 0.0495, 0.2597]]}}, "notes_on_the_results": {"notes": ["The lowest orders that were compared lie within 1 meV per magnetic atom of each other, so in this method the crystal would order only below about 10 K, if at all, unless other pairs of spins couple more strongly.", "Through its 8 O, Sr shares faces with 1 Ce and 1 Pa, edges with 4 Sr, 2 Ce and 2 Pa, and corners with 6 Sr, 1 Ce and 1 Pa. Through its 6 O, Ce shares faces with 2 Sr, edges with 4 Sr, and corners with 2 Sr and 6 Pa. Through its 6 O, Pa shares faces with 2 Sr, edges with 4 Sr, and corners with 2 Sr and 6 Ce.", "The relaxed crystal is itself among the listed phases, one from Alexandria.", "The magnetic order is undecided, since the lowest states are too close to rank with confidence.", "The band gap is direct, at the zone-boundary point k = (0.5, 0, 0). Both edges of the gap belong to the majority spin. The valence bands are as high at Γ, to within 0.01 eV. Here k is in the reciprocal axes of the conventional cell.", "Spin–orbit coupling changes the gap by at most a third, and on average narrows the direct gaps by under a third of the least one, so the bands are taken not to be inverted by it."]}, "run_times": {"relaxation_and_ground_state": ["The learned potential PET-MAD, first guess at the structure, which DFT may not use (20 atoms): 11 s on 4 vCPUs (Intel Xeon).", "r²SCAN single point, 4 runs (20 atoms): from 23 s (36 k-points, light settings) to 62 s (32 k-points, spin-polarised, light settings) on 4 vCPUs (Intel Xeon), summing to 3.2 min.", "r²SCAN single point, 11 runs (spin-polarised): from 10 s (20 atoms, 36 k-points, light settings) to 44 s (40 atoms, 18 k-points, light settings) on 16 vCPUs, summing to 5.5 min.", "r²SCAN relaxation (20 atoms, 108 k-points, spin-polarised, 6 steps): 35 s on 16 vCPUs (AMD EPYC).", "r²SCAN single point with band energies, 3 runs (20 atoms, spin-polarised): from 21 s (36 k-points, bands at 18 k-points) to 43 s (120 k-points, bands at 141 k-points) on 16 vCPUs, summing to 90 s.", "r²SCAN+SOC single point with band energies, 2 runs (20 atoms, 36 k-points): 31 s (with a search for the band edges over many further k-points) and 35 s (bands at 18 k-points) on 16 vCPUs (AMD EPYC).", "Together these used 2.5 vCPU-hours."]}}